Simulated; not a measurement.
{"formula": "ReTeSeCl4", "space_group": "I-4", "property": "Bader charges", "method": {"name": "r²SCAN+rVV10, with Bader's analysis of the density", "program": "our DFT code", "known_error": "In our tests on over 100 crystals, our DFT code's and VASP's mean charges of an element differed by 0.01 e in the median, and by about 0.3 e at most, in perchlorates, where our DFT code's match a calculation with all the electrons."}, "notes": ["Sites are numbered by element in the order of the structure's list, and are given only where an element's atoms differ by 0.05 e or more.", "A Bader charge is not an oxidation state: in a salt it's usually smaller, and in an alloy it also counts how the atoms share the space.", "Our own script averages the atoms' charges, and gives any maximum of the density on a bond between two like atoms of a non-metal or metalloid to those atoms.", "The values leave out spin–orbit coupling.", "The remaining notes are on the crystal's structure and ground state.", "In a crystal of molecules, the gap in r²SCAN+rVV10 was typically 35 to 45% narrower than by G₀W₀ in our tests.", "With spin–orbit coupling a gap in r²SCAN+rVV10 is usually too narrow, so it needn't be nearer the real one than the gap without."], "caution": "The crystal's structure or ground state is in some doubt; see the notes after the results.", "values": {"mean_charges_e": {"Re": 0.92, "Te": 1.22, "Se": -0.16, "Cl": -0.49}, "charges_of_unlike_sites_e": {"Cl1": -0.53, "Cl2": -0.53, "Cl3": -0.45, "Cl4": -0.47}, "mean_basin_volumes_Å3": {"Re": 14.0, "Te": 24.7, "Se": 24.4, "Cl": 31.1}}, "structure": {"cell": {"a": 10.791, "c": 13.295}, "sites": [["Re", "8g", 0.0304, 0.1222, 0.075], ["Te", "8g", 0.2005, 0.2954, 0.1327], ["Se", "8g", 0.0451, 0.1799, 0.899], ["Cl", "8g", 0.0569, 0.6669, 0.0926], ["Cl", "8g", 0.0534, 0.1459, 0.2591], ["Cl", "8g", 0.1138, 0.7807, 0.5149], ["Cl", "8g", 0.1172, 0.3177, 0.674]], "relaxed_in": "r²SCAN+rVV10", "starting_structure": "a calculated one from the Materials Project"}, "ground_state": {"method": "r²SCAN+rVV10", "program": "our DFT code", "energy_above_hull_meV_per_atom": 0, "magnetic_order": "none"}, "notes_on_the_results": {"notes": ["The basins leave out 3% of the cell, where the density is under 0.001 electrons per bohr³.", "The remaining notes are on the crystal's structure and ground state.", "The ground state's band edges weren't searched for again with spin–orbit coupling, so its gap with that may be too wide."]}, "run_times": {"this_property": ["Our DFT code, r²SCAN+rVV10 single point with Bader charges (28 atoms, 4×4×4 k-mesh): 47 s on 16 vCPUs (Intel Xeon)."]}}